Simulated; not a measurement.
{"formula": "La5RhGa2", "space_group": "Pbam", "property": "Bader charges", "method": {"name": "r²SCAN, with Bader's analysis of the density", "program": "our DFT code", "known_error": "In our tests on over 100 crystals, our DFT code's and VASP's mean charges of an element differed by 0.01 e in the median, and by about 0.3 e at most, in perchlorates, where our DFT code's match a calculation with all the electrons."}, "notes": ["Sites are numbered by element in the order of the structure's list, and are given only where an element's atoms differ by 0.05 e or more.", "A Bader charge is not an oxidation state: in a salt it's usually smaller, and in an alloy it also counts how the atoms share the space.", "Our own script averages the atoms' charges, and gives any maximum of the density on a bond between two like atoms of a non-metal or metalloid to those atoms.", "Electrons between the atoms, as in an electride, count as an atom's unless the density has a maximum there."], "values": {"mean_charges_e": {"La": 1.08, "Rh": -1.97, "Ga": -1.72}, "charges_of_unlike_sites_e": {"La1": 0.92, "La2": 1.16, "La3": 1.09}, "mean_basin_volumes_Å3": {"La": 26.9, "Rh": 32.7, "Ga": 34.9}}, "structure": {"cell": {"a": 8.054, "b": 12.255, "c": 4.802}, "sites": [["La", "2a", 0, 0, 0], ["La", "4g", 0.1409, 0.2961, 0], ["La", "4h", 0.1889, 0.5773, 0.5], ["Rh", "2c", 0, 0.5, 0], ["Ga", "4h", 0.0747, 0.8329, 0.5]], "relaxed_in": "r²SCAN", "starting_structure": "a calculated one from the Alexandria database"}, "ground_state": {"method": "r²SCAN", "program": "our DFT code", "energy_above_hull_meV_per_atom": 6, "magnetic_order": "none"}, "run_times": {"this_property": ["Our DFT code, r²SCAN single point with Bader charges (16 atoms, 192 k-points): 32 s on 16 vCPUs (AMD EPYC)."]}}